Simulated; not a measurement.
{"formula": "Ba2MgPtO6", "space_group": "Fm-3m", "property": "magnetic ordering temperature, exchange couplings and magnons", "method": {"name": "r²SCAN linear response, with a classical Monte Carlo", "program": "The DFT code and UppASD 6.0.2"}, "notes": ["These values belong to the calculated collinear order, which may well not be the real one, and another order would have others.", "The spins are turned slightly, with all the electrons free to relax, and the energy is mapped on E = −Σ J e·e over pairs of unit vectors, so a positive J favours parallel spins.", "The Curie–Weiss temperature is much rougher than an ordering temperature, and can have the wrong sign where couplings compete.", "A coupling's neighbours are the number of such pairs that an atom of its first site has, on average.", "The values leave out spin–orbit coupling.", "The remaining notes are on the crystal's structure and ground state.", "Without a U, r²SCAN can turn an insulating oxide or halide with moments into a metal.", "The magnetic orders were compared without spin–orbit coupling, which is strong on Pt, and can change which is lowest.", "r²SCAN can give a metal moments that are too large, or that the real one lacks, and can choose the wrong order."], "caution": "Some of these results are doubtful; see the notes after them.", "structure": {"cell": {"a": 8.09}, "sites": [["Ba", "8c", 0.25, 0.25, 0.25], ["Mg", "4a", 0, 0, 0], ["Pt", "4b", 0.5, 0.5, 0.5], ["O", "24e", 0.2579, 0, 0]], "relaxed_in": "r²SCAN", "starting_structure": "a calculated one from the Alexandria database"}, "values": {"curie_temperature_K": 217, "mean_field_temperature_K": 294, "curie_weiss_temperature_K": 294, "model_keeps_the_order": true, "magnon_bandwidth_meV": 114, "spin_wave_stiffness_meV_Å2": 299, "exchange_stiffness_pJ_per_m": 1.8, "mean_spins_with_what_they_induce_μB": {"Pt": 2.0}, "chief_couplings": [{"pair": "Pt–Pt", "distance_Å": 5.72, "neighbours": 12, "J_meV": 7.49}, {"pair": "Pt–Pt", "distance_Å": 8.09, "neighbours": 6, "J_meV": -1.47}, {"pair": "Pt–Pt", "distance_Å": 9.91, "neighbours": 24, "J_meV": -0.13}]}, "ground_state": {"method": "r²SCAN", "program": "dft", "energy_above_hull_meV_per_atom": 0, "magnetic_order": "ferromagnetic"}, "notes_on_the_results": {"notes": ["An oxide or a halide without a gap is often a false metal, whose couplings can be far from the real crystal's.", "In this calculation it is a metal. The moment on O (0.20 μB) counts as induced, and not as a spin. Induced moments are by Hirshfeld's partitioning.", "All of one atom's couplings add up to: Pt +76.1 meV. The model fades them out between 12 and 24 Å, and each sum is of the faded ones, though the chief couplings are given whole.", "In the model this order is stable against every small turn, so no spiral, canting or other order lies lower.", "The magnons are from linear spin-wave theory without anisotropy. The higher magnons would be broadened by the electrons' spin flips.", "The response is on a k-mesh of 729 points, with a smearing of 0.1 eV.", "A metal's distant couplings converge slowly. In our test on 142 metals of up to 16 atoms, by the force theorem, a k-mesh 1.5 times as fine, with the couplings faded out by 36 Å, changed the mean-field temperature by a median 1%. It changed those stiffnesses and magnon speeds that we would give as values by a median 3%, and one in ten by over 14%, and it reversed the order's stability against small turns in 9 of the metals.", "The remaining notes are on the crystal's structure and ground state.", "By the formula's charges, its Pt has four 5d electrons, and in an octahedron spin–orbit coupling usually leaves such an ion with no moment (J = 0). So the real crystal may well have no moments on Pt, and no order of them. In our tests K₂OsBr₆ and Ba₂YIrO₆ kept their moments even with the coupling, though both are really non-magnetic (Warzanowski et al., doi:10.1103/PhysRevB.108.125120, 2023; and Hammerath et al., arXiv:1707.06027, 2017)."]}, "run_times": {"this_property": ["r²SCAN single point (10 atoms, 5×5×5 k-mesh, spin-polarised, light settings): 6 s on 4 vCPUs (Intel Xeon).", "r²SCAN single point with exchange couplings (10 atoms, 9×9×9 k-mesh, spin-polarised): 4.5 min on 4 vCPUs (Intel Xeon).", "UppASD, classical Heisenberg Monte Carlo temperature scan with the model's ground state and spin waves (1 spin and 214 couplings per cell, supercells of some thousands of spins): 3.9 min on 2 vCPUs (AMD EPYC).", "Together these used 26 vCPU-minutes."]}}